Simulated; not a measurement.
{"formula": "LaRhO3", "space_group": "Pnma", "property": "relaxed structure and ground state", "method": {"name": "BLYP", "program": "dft", "in_general": "The crystal is relaxed with density functional theory in a plane-wave PAW code, using BLYP, a GGA functional, with spin. DFT starts from a learned potential's guess (PET-MAD or PET-OMat) where that lies near the starting structure, and from the starting structure too where the guess goes far. A few collinear magnetic orders are tried wherever a moment survives, and the relaxation keeps the starting symmetry unless such an order lowers it. All this is at 0 K, for perfectly ordered crystals, without zero-point energy, spin–orbit coupling, a Hubbard U or long-range dispersion forces."}, "values": {"volume_Å3_per_atom": 13.35, "density_g_per_cm3": 7.21, "formation_energy_eV_per_atom": -2.232, "band_gap_eV": 0.54, "least_direct_gap_eV": 0.54, "magnetic_order": "none"}, "structure": {"cell": {"a": 5.927, "b": 8.031, "c": 5.61}, "sites": [["La", "4c", 0.0673, 0.25, 0.482], ["Rh", "4a", 0, 0, 0], ["O", "4c", 0.4664, 0.25, 0.6053], ["O", "8d", 0.1987, 0.5531, 0.6916]], "relaxed_in": "BLYP", "starting_structure": "a measured one from the Crystallography Open Database", "before_relaxation": {"space_group": "Pnma", "cell": {"a": 5.7, "b": 7.897, "c": 5.524}, "sites": [["La", "4c", 0.057, 0.25, 0.486], ["Rh", "4a", 0, 0, 0], ["O", "4c", 0.4796, 0.25, 0.5918], ["O", "8d", 0.2022, 0.5475, 0.697]]}}, "measured": ["Measured at 294 K: a = 5.700 Å, b = 7.897 Å and c = 5.524 Å (Macquart et al., Crystal Growth & Design, 2006; COD 4511446). The relaxed volume is 7.4% larger. In the measured cell, the relaxed fractional coordinates put every atom within 0.11 Å of its measured place."], "notes_on_the_results": {"notes": ["Relaxed LaRhO₃: space group Pnma, 20 atoms in the primitive cell, 13.35 Å³ per atom, 7.21 g/cm³", "Neighbours: La has 8 O at 2.39 to 2.81 Å [1 more O at 3.35 Å]. Rh has 6 O (2 at 2.10, 2 at 2.13 and 2 at 2.14 Å) [RhO₆ octahedron]. O1 has 2 Rh at 2.10 Å (146° apart) and 2 La at 2.39 and 2.46 Å. O2 has 2 Rh at 2.13 and 2.14 Å (146° apart) and 3 La (1 at 2.44, 1 at 2.66 and 1 at 2.81 Å). The shortest La–Rh distance is 3.26 Å and La–La 3.94 Å.", "Formation energy: −2.232 eV per atom, from double hcp La (space group P6_3/mmc), fcc Rh (space group Fm-3m) and O₂ molecules.", "Magnetism: no moments survive from a start with parallel spins.", "Band gap (BLYP): 0.54 eV, direct, at Γ."]}, "run_times": {"this_calculation": ["BLYP single point, 3 runs (20 atoms): from 19 s (36 k-points, spin-polarised) to 31 s (192 k-points) on 4 vCPUs, summing to 76 s.", "BLYP relaxation (20 atoms, 72 k-points, 7 steps): 20 s on 4 vCPUs (AMD EPYC).", "BLYP single point with band energies (20 atoms, 96 k-points, bands at 114 k-points): 11 s on 16 vCPUs (AMD EPYC).", "BLYP single point with band energies (20 atoms, 96 k-points, bands at 11 k-points): 33 s on 4 vCPUs (Intel Xeon).", "Together these used 12 vCPU-minutes."]}}